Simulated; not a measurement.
{"formula": "CuCd2GaSe4", "space_group": "I-42m", "property": "effective masses", "method": {"name": "r²SCAN+rVV10 without spin–orbit coupling or phonons, as the bare bands' conductivity masses, averaged over each edge's carriers at 300 K", "program": "The DFT code and BoltzTraP2 26.3.1"}, "notes": ["A carrier's mass is the harmonic mean over directions.", "The distance to the next band is the least at one k-point, among the states within 0.1 eV of the edge.", "The remaining notes are on the crystal's structure and ground state.", "r²SCAN+rVV10 puts Cu's and Ag's filled d levels too high, so such a compound's gap is typically 0.6 to 1.1 eV too narrow, and can close."], "caution": "Some of these results are doubtful; see the notes after them.", "values": {"electron_mass_mₑ": 0.088, "electron_masses_by_direction_mₑ": {"in the ab plane": 0.087, "along c": 0.091}, "electron_density_of_states_mass_mₑ": 0.081, "effective_density_of_conduction_states_at_300_K_per_cm3": 5.8e+17, "conduction_bottom_at": "Γ", "distance_to_the_next_conduction_band_eV": 2.03, "hole_mass_mₑ": 1.1, "hole_masses_by_direction_mₑ": {"in the ab plane": 1.2, "along c": 0.96}, "hole_density_of_states_mass_mₑ": 1.8, "effective_density_of_valence_states_at_300_K_per_cm3": 6e+19, "valence_top_at": "Γ", "distance_to_the_next_valence_band_eV": 0.0}, "structure": {"cell": {"a": 5.804, "c": 11.775}, "sites": [["Cu", "2a", 0, 0, 0], ["Cd", "4d", 0, 0.5, 0.25], ["Ga", "2b", 0, 0, 0.5], ["Se", "8i", 0.2499, 0.2499, 0.3895]], "relaxed_in": "r²SCAN+rVV10", "starting_structure": "a calculated one from the Materials Project"}, "ground_state": {"method": "r²SCAN+rVV10", "program": "dft", "energy_above_hull_meV_per_atom": 21, "magnetic_order": "none"}, "notes_on_the_results": {"notes": ["The gap of these bands, 0.56 eV, is well under HSE06's with spin–orbit coupling, 1.34, so a light band's mass is probably too light."], "on_the_method": {"known_error": "These bands' gap is far from HSE06's, which our tests don't cover, and a light band's mass can then be off by a factor of two or more."}}, "run_times": {"this_property": ["r²SCAN+rVV10 single point with band energies (8 atoms, 147 k-points, bands at 30 k-points): 30 s on 4 vCPUs (AMD EPYC).", "r²SCAN+rVV10 single point with band energies, 5 runs (8 atoms, 147 k-points): from 15 s (bands at 210 k-points) to 28 s (bands at 320 k-points) on 16 vCPUs (AMD EPYC), summing to 1.8 min.", "BoltzTraP2, band interpolation and Boltzmann transport (8 atoms, 4 bands, 581 irreducible k-points): 12 s on 4 vCPUs (AMD EPYC).", "Together these used 31 vCPU-minutes."]}}